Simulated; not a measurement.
{"material": "amorphous SiO₂/largely crystalline HfO₂ with an oxide layer of 75% In and 25% Ta", "family": "dipole layers between amorphous silica and largely crystalline hafnia", "design": {"dopant": "Ta", "codopant": "In", "share": 75}, "added_cations_1e14_per_cm2": {"In": 5.44, "Ta": 1.81}, "method": "Learned potentials made this structure. NEP89 quenched the two films, and PET-MAD relaxed them, and then, with every mass set to 25 u, melted the middle of the stack at 5000 K, held it at 3200 K for 4.5 ps, cooled it to 1400 K in 9 ps and then to 100 K, and relaxed it. r²SCAN at 500 eV (PAW, Γ point, dipole correction) then relaxed it for up to 12 steps, towards 0.12 eV/Å. Atoms tagged 0 stayed where the potentials put them, and those tagged 2 moved as one body. The undoped stacks' and crystalline oxides' values were calculated beforehand in the DFT code, with the same PAW files. A threshold shift is the vacuum step of a blank, which is the same stack with a layer of HfO₂, less this stack's.", "check_against_measurements": "This method missed its check: for six elements, differences between mean shifts were 0.32 V off, where 0.25 was allowed and predicting no change gives 0.44. That supports a large change's direction, and not its size. The other quantities are unchecked. No measured shift was compared for In.", "limits": "There is no silicon channel, gate metal or fixed charge, and the layer was put at the interface by hand. The potentials have no explicit long-range electrostatics. PET-MAD's energies favour large dipoles more than r²SCAN's do, so it probably exaggerates differences between layers. The slab's free faces can set its gap. The melt's height is fixed by an assumed volume for each oxide, which the added thickness mostly repeats.", "note": "This is one small glass. Its step scatters from glass to glass by 0.6 to 1.2 V, depending on the layer, so only the mean of many is a prediction. A state's shares are as the DFT code divides it among the atoms, and another division would give other shares.", "zero_of_the_shifts": "The blank only adds HfO₂ to HfO₂, which should shift nothing, yet its vacuum step lies 0.26 ± 0.05 V from that of the stack with no layer, for an unknown cause. So the zero of these shifts is unsure by about that much, and those from the blank were mostly more negative than the measured ones. This layer's mean shift is negative from the blank and positive from the stack with no layer, so the calculation doesn't show which way it moves a threshold.", "threshold_shift_of_all_cells_V": {"mean": -0.159, "standard_error": 0.066, "cells": 127, "mean_from_the_stack_with_no_layer": 0.106}, "r2SCAN": {"vacuum_step_hafnia_less_silica_eV": -1.266, "slab_gap_eV": 2.512, "highest_filled_state_shares": {"O": 0.95, "Si": 0.0, "Hf": 0.05, "Ta": 0.0, "In": 0.0}, "lowest_empty_state_shares": {"O": 0.49, "Si": 0.01, "Hf": 0.02, "Ta": 0.02, "In": 0.47}, "threshold_shift_V": 0.176, "largest_force_left_eV_per_angstrom": 0.118, "dopants": {"In": {"effective_coordination_number": 4.4, "oxygen_bond_angstrom": 2.109, "share_of_its_oxygens_on_Si": 0.0, "share_of_its_oxygens_on_Hf": 0.78}, "Ta": {"effective_coordination_number": 5.2, "oxygen_bond_angstrom": 1.947, "share_of_its_oxygens_on_Si": 0.0, "share_of_its_oxygens_on_Hf": 0.91}}, "Si_O_Si_bridges": 47, "oxygens_on_one_Si": 2, "O_O_bonds": 0}, "structure_from_the_learned_potentials": {"cell_angstrom": [10.5, 10.5, 30.0], "elements": "O O O Si O O Si Si O O O O O O Si O O Si Si O O O Si O O Si Si Si Si O O O Si Si O O O O O O O O O Si O Si O O O O O O Si Si Si O Si O Si O Si O O Si O Si Si O O O O O O O Hf Hf O O O Hf O O O Hf O Hf Hf O O O O Hf O Hf O O Hf O Hf O Hf O O Hf O Hf O O O O O O Hf O O O O Hf Hf Hf O O O O O Hf O Hf O O O Hf Hf Hf O O Hf O Hf O O O O O Ta O In O O O O O O In In O Ta O O In O In O O In O", "tags": "0101010001001100011110011111000000101000011100110011001110000000111100112121111221111222211111112111122221221222211122112221111212112112212211211111111111111111111111", "positions_angstrom": [[1.491, 1.993, 9.121], [2.177, 4.253, 10.578], [9.067, 2.102, 5.615], [4.843, 9.072, 11.804], [9.126, 8.83, 7.773], [2.541, 6.085, 12.443], [10.117, 4.784, 8.497], [3.852, 3.66, 6.784], [1.049, 8.034, 7.839], [5.126, 8.121, 10.54], [8.272, 7.332, 5.772], [5.706, 0.946, 8.342], [7.428, 2.174, 10.019], [0.274, 10.148, 9.303], [5.2, 6.271, 7.399], [8.322, 10.027, 5.577], [3.523, 3.583, 8.344], [0.712, 0.961, 10.105], [2.046, 4.567, 12.183], [0.895, 1.703, 14.644], [8.827, 8.96, 12.072], [2.605, 4.09, 5.872], [10.39, 8.672, 8.775], [1.737, 0.555, 11.292], [9.217, 6.33, 12.047], [8.467, 2.15, 11.267], [7.594, 9.959, 11.763], [9.637, 4.805, 11.657], [1.323, 4.971, 6.246], [8.034, 4.657, 5.969], [4.728, 7.453, 6.393], [4.507, 6.543, 8.846], [7.152, 0.854, 9.093], [3.943, 8.838, 6.689], [2.552, 7.756, 10.383], [4.949, 4.838, 6.694], [9.956, 4.731, 10.075], [9.481, 3.463, 7.793], [6.614, 1.457, 5.896], [8.233, 0.871, 7.874], [0.058, 4.29, 5.507], [7.339, 10.105, 10.141], [0.449, 4.447, 12.506], [3.906, 7.87, 9.492], [1.112, 4.947, 7.874], [1.286, 8.006, 6.227], [9.933, 1.711, 10.759], [9.04, 10.264, 15.839], [4.82, 10.1, 6.262], [6.773, 6.34, 7.66], [8.512, 3.633, 11.971], [10.042, 7.753, 10.044], [9.26, 3.594, 6.176], [5.319, 1.043, 6.752], [2.695, 3.046, 9.615], [0.822, 8.051, 12.343], [3.284, 0.991, 11.586], [9.29, 6.03, 7.857], [9.034, 8.709, 6.148], [0.013, 8.662, 5.499], [8.076, 6.075, 6.776], [2.578, 8.879, 5.838], [1.52, 6.485, 5.749], [8.101, 0.973, 6.251], [6.274, 9.353, 12.538], [2.363, 7.608, 11.999], [9.86, 7.783, 11.649], [7.912, 2.804, 15.365], [3.565, 8.89, 8.268], [4.25, 2.17, 6.356], [3.665, 2.238, 10.632], [7.93, 0.982, 12.298], [6.848, 5.427, 23.795], [0.167, 10.271, 20.627], [4.136, 5.664, 23.895], [4.696, 9.283, 20.129], [6.142, 4.945, 16.256], [10.455, 8.519, 18.365], [2.182, 1.153, 20.422], [4.253, 1.761, 23.934], [8.16, 0.312, 23.937], [2.31, 4.335, 16.13], [7.356, 7.72, 16.638], [6.447, 6.947, 18.423], [2.631, 5.754, 18.298], [6.918, 7.354, 23.108], [1.354, 3.62, 22.326], [5.215, 7.377, 24.328], [10.434, 3.544, 23.914], [5.148, 5.35, 18.61], [10.472, 7.332, 20.638], [7.191, 2.042, 19.862], [3.29, 0.74, 16.109], [1.407, 7.343, 19.125], [8.172, 1.409, 21.558], [5.665, 10.402, 16.225], [9.511, 9.134, 23.73], [2.452, 6.807, 20.842], [3.949, 5.607, 20.22], [9.03, 2.652, 19.106], [9.251, 9.006, 20.072], [7.977, 8.112, 24.501], [8.263, 6.237, 21.964], [9.126, 5.164, 23.488], [5.643, 2.011, 22.501], [3.513, 2.373, 19.643], [2.667, 2.17, 22.853], [4.846, 5.451, 22.08], [8.351, 10.445, 18.969], [2.282, 5.076, 23.332], [2.931, 0.053, 24.094], [8.435, 9.068, 22.02], [6.338, 3.932, 22.347], [4.762, 2.824, 15.319], [3.339, 9.57, 21.729], [0.321, 0.951, 17.557], [10.21, 6.824, 23.974], [4.126, 8.991, 23.564], [3.826, 9.152, 16.994], [2.75, 2.187, 14.575], [4.584, 3.711, 24.409], [5.444, 0.072, 24.055], [7.971, 3.351, 23.393], [2.082, 8.654, 16.27], [7.896, 5.381, 18.429], [8.978, 5.658, 20.142], [3.986, 3.139, 17.785], [9.338, 1.856, 23.271], [6.292, 5.664, 13.54], [0.158, 0.406, 23.882], [5.7, 8.904, 18.302], [4.14, 5.031, 16.893], [6.78, 0.171, 22.429], [0.152, 1.438, 19.463], [2.77, 4.002, 20.753], [2.829, 7.404, 23.79], [1.64, 0.274, 22.361], [5.15, 7.301, 20.128], [1.246, 6.882, 22.583], [5.751, 8.825, 22.161], [0.199, 2.054, 21.733], [10.446, 5.056, 21.798], [0.788, 8.85, 22.697], [3.046, 8.695, 18.825], [4.885, 1.548, 16.888], [2.83, 3.648, 13.208], [6.418, 3.83, 14.404], [10.037, 3.783, 16.692], [7.583, 4.053, 20.784], [4.335, 10.396, 11.062], [6.619, 2.072, 17.811], [3.494, 1.058, 13.167], [4.238, 0.65, 18.535], [7.452, 9.812, 17.16], [0.361, 9.607, 16.621], [0.146, 5.643, 18.704], [1.066, 4.354, 17.59], [1.469, 2.996, 18.754], [5.321, 3.027, 20.279], [6.27, 6.857, 15.153], [7.936, 7.441, 19.681], [9.722, 1.783, 15.714], [6.068, 0.279, 20.466], [4.521, 7.16, 16.433], [7.886, 3.752, 17.261], [3.609, 8.447, 12.7]]}, "structure_after_r2SCAN": {"cell_angstrom": [10.5, 10.5, 30.0], "elements": "O O O Si O O Si Si O O O O O O Si O O Si Si O O O Si O O Si Si Si Si O O O Si Si O O O O O O O O O Si O Si O O O O O O Si Si Si O Si O Si O Si O O Si O Si Si O O O O O O O Hf Hf O O O Hf O O O Hf O Hf Hf O O O O Hf O Hf O O Hf O Hf O Hf O O Hf O Hf O O O O O O Hf O O O O Hf Hf Hf O O O O O Hf O Hf O O O Hf Hf Hf O O Hf O Hf O O O O O Ta O In O O O O O O In In O Ta O O In O In O O In O", "tags": "0101010001001100011110011111000000101000011100110011001110000000111100112121111221111222211111112111122221221222211122112221111212112112212211211111111111111111111111", "positions_angstrom": [[1.491, 1.993, 9.121], [2.172, 4.314, 10.512], [9.067, 2.102, 5.615], [4.854, 9.115, 11.792], [9.126, 8.83, 7.773], [2.526, 6.153, 12.411], [10.117, 4.784, 8.497], [3.852, 3.66, 6.784], [1.049, 8.034, 7.839], [5.116, 8.17, 10.522], [8.272, 7.332, 5.772], [5.706, 0.946, 8.342], [7.453, 2.173, 10.018], [0.279, 10.141, 9.319], [5.2, 6.271, 7.399], [8.322, 10.027, 5.577], [3.523, 3.583, 8.344], [0.74, 0.95, 10.117], [2.079, 4.631, 12.115], [0.931, 1.9, 14.455], [8.825, 8.956, 12.064], [2.605, 4.09, 5.872], [10.39, 8.672, 8.775], [1.795, 0.544, 11.276], [9.264, 6.327, 12.059], [8.491, 2.138, 11.268], [7.598, 9.96, 11.762], [9.665, 4.801, 11.658], [1.323, 4.971, 6.246], [8.034, 4.657, 5.969], [4.728, 7.453, 6.393], [4.507, 6.543, 8.846], [7.152, 0.854, 9.093], [3.943, 8.838, 6.689], [2.547, 7.792, 10.366], [4.949, 4.838, 6.694], [9.95, 4.723, 10.072], [9.481, 3.463, 7.793], [6.614, 1.457, 5.896], [8.233, 0.871, 7.874], [0.058, 4.29, 5.507], [7.334, 10.105, 10.143], [0.495, 4.443, 12.478], [3.904, 7.874, 9.485], [1.112, 4.947, 7.874], [1.286, 8.006, 6.227], [9.963, 1.693, 10.788], [9.112, 10.481, 15.654], [4.82, 10.1, 6.262], [6.773, 6.34, 7.66], [8.544, 3.623, 11.98], [10.039, 7.744, 10.037], [9.26, 3.594, 6.176], [5.319, 1.043, 6.752], [2.683, 3.064, 9.606], [0.817, 8.111, 12.32], [3.32, 1.041, 11.604], [9.29, 6.03, 7.857], [9.034, 8.709, 6.148], [0.013, 8.662, 5.499], [8.076, 6.075, 6.776], [2.578, 8.879, 5.838], [1.52, 6.485, 5.749], [8.101, 0.973, 6.251], [6.287, 9.334, 12.551], [2.354, 7.676, 11.98], [9.864, 7.79, 11.64], [7.977, 3.02, 15.201], [3.565, 8.89, 8.268], [4.25, 2.17, 6.356], [3.658, 2.289, 10.636], [7.934, 0.978, 12.294], [6.908, 5.673, 23.603], [0.213, 10.518, 20.454], [4.196, 5.91, 23.703], [4.769, 9.528, 19.933], [6.246, 5.192, 16.076], [10.535, 8.74, 18.172], [2.219, 1.394, 20.234], [4.312, 2.007, 23.742], [8.22, 0.558, 23.745], [2.396, 4.436, 15.928], [7.435, 7.958, 16.454], [6.518, 7.174, 18.221], [2.676, 5.976, 18.024], [6.977, 7.6, 22.916], [1.414, 3.866, 22.133], [5.274, 7.623, 24.136], [10.494, 3.79, 23.722], [5.196, 5.595, 18.391], [10.539, 7.572, 20.445], [7.239, 2.31, 19.695], [3.341, 0.958, 16.018], [1.473, 7.547, 18.923], [8.231, 1.663, 21.366], [5.725, 10.642, 16.052], [9.57, 9.38, 23.538], [2.52, 7.034, 20.634], [4.031, 5.846, 20.035], [9.075, 2.902, 18.895], [9.322, 9.235, 19.888], [8.036, 8.358, 24.309], [8.323, 6.483, 21.772], [9.186, 5.41, 23.296], [5.703, 2.256, 22.309], [3.565, 2.618, 19.504], [2.726, 2.416, 22.66], [4.906, 5.697, 21.888], [8.458, 10.686, 18.773], [2.342, 5.322, 23.14], [2.99, 0.299, 23.902], [8.495, 9.314, 21.827], [6.398, 4.178, 22.154], [4.82, 3.097, 15.242], [3.404, 9.822, 21.53], [0.396, 1.175, 17.368], [10.269, 7.07, 23.782], [4.185, 9.237, 23.372], [3.891, 9.333, 16.783], [2.778, 2.381, 14.526], [4.643, 3.957, 24.217], [5.504, 0.318, 23.862], [8.031, 3.597, 23.201], [2.148, 8.859, 16.054], [7.96, 5.621, 18.241], [9.043, 5.901, 19.964], [4.04, 3.366, 17.663], [9.397, 2.102, 23.079], [6.343, 5.858, 13.362], [0.218, 0.652, 23.69], [5.778, 9.139, 18.113], [4.234, 5.198, 16.681], [6.84, 0.417, 22.236], [0.183, 1.664, 19.273], [2.814, 4.261, 20.553], [2.889, 7.65, 23.598], [1.699, 0.52, 22.169], [5.228, 7.533, 19.933], [1.306, 7.127, 22.391], [5.81, 9.071, 21.969], [0.247, 2.315, 21.533], [10.509, 5.306, 21.606], [0.848, 9.096, 22.505], [3.125, 8.903, 18.612], [4.957, 1.764, 16.778], [2.961, 3.741, 13.071], [6.475, 4.038, 14.247], [10.117, 4.004, 16.495], [7.655, 4.296, 20.597], [4.423, 10.485, 11.096], [6.679, 2.309, 17.65], [3.517, 1.153, 13.176], [4.331, 0.892, 18.43], [7.522, 10.051, 16.98], [0.438, 9.829, 16.44], [0.214, 5.853, 18.535], [1.147, 4.577, 17.399], [1.504, 3.226, 18.579], [5.369, 3.325, 20.13], [6.376, 7.088, 14.954], [8.003, 7.684, 19.481], [9.779, 2.002, 15.548], [6.137, 0.534, 20.279], [4.608, 7.379, 16.205], [7.996, 3.979, 17.097], [3.6, 8.517, 12.67]]}, "run_times": ["melt and quench of 2 cells with the learned potential PET-MAD, 64 runs (166 atoms): 2,047 to 6,101 s each on 4 vCPUs (AMD EPYC, Intel Xeon).", "r²SCAN relaxation, 128 runs (166 atoms): 127 to 1,337 s each on 16 vCPUs (AMD EPYC, Intel Xeon).", "HSE06 single point, 4 runs (166 atoms): 655 to 1,292 s each on 16 vCPUs (AMD EPYC, Intel Xeon)."]}